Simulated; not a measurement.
{"material": "amorphous C₄₉N₂₈Si₂₃ at 2.348 g/cm³", "nominal_atomic_percent": {"C": 49.0, "N": 28.0, "Si": 23.0}, "how_its_cells_were_made": "Learned potentials (NEPs) cooled 6 melts of about 100 atoms (starting temperature 3800 to 4900 K) at 8.9 to 170 K/ps, at the stated density. Of several coolings of each, the amorphous one of lowest energy was annealed by the learned potential PET-MAD. The amorphous ones were 5 from NEP89. VASP, in r²SCAN+rVV10 without spin, then relaxed each glass's atoms at 0 K. Springs hindered gas molecules from forming while it was hot. The density is an input. So fast a quench leaves far more dangling bonds than a real film has, and the composition may really crystallise or unmix.", "caution": "Some of these results are doubtful; see the notes after them.", "remarks": ["Some of these results are doubtful; see the notes after them."], "cells": 5, "density": {"method": "It's an input.", "g_per_cm3": 2.35}, "pressure": {"method": "The static pressure at that density, in r²SCAN+rVV10 by our DFT code.", "known_error": "It was within 1.5 GPa of VASP's in 19 films. It depends on the quench, and isn't a prediction of a deposited film's stress.", "gpa": -4.3}, "thermal_conductivity": {"method": "Calculated by the harmonic theory of Allen and Feldman, in r²SCAN+rVV10 without spin, by our plane-wave PAW DFT code. That relaxed each cell's atoms again at its volume, to 0.003 eV/Å, and found its force constants by perturbation theory, at 500 eV and the k-point (¼, ¼, ¼). They were interpolated to 4×4×4 wavevectors. The long-ranged forces of the Born charges are left out in every cell, and the levels there are smeared by 0.05 eV. A mode's diffusivity sums its couplings to the others by the heat flux, and we gave that sum's delta function a Gaussian's standard deviation of 2 to 2.1 meV, which is four spacings of the lower half of the modes. The modes have Bose–Einstein statistics, and the structure is frozen at every temperature. Anharmonicity, the long free paths of sound waves, any electrons' heat and a film's interfaces are left out.", "known_error": "It failed its check, and can read far too low. For 17 films of silicon nitride, silicon and carbon at room temperature, it gave a median 0.7 of the measured value, and 0.4 to 1.0 for eight in ten. It told them apart no better than one constant does. Hydrogenated silicon came out at a third of the measured value, and a bulk diamond-like carbon at under a tenth. Three carbon films read 0.8 to 1.5 at room temperature, and 0.4 to 0.9 at 100 K.", "numerical_tests": "In tests on ten networks' cells, more k-points moved the value at 300 K by 1% or less, and the Born charges' forces by up to 3%. Twice the atoms raised silicon's by 11%. VASP's force constants, with our own sum, agreed within about 1% in one cell.", "cautions": ["Some of these results are doubtful; see the notes after them."], "at_300_k_w_per_m_k": 1.19, "its_standard_error_over_the_cells": 0.06, "by_cell_at_300_k_w_per_m_k": {"1": 1.12, "2": 1.41, "3": 1.16, "4": 1.13, "5": 1.12}, "thermal_diffusivity_at_300_k_mm2_per_s": 0.658, "by_temperature_w_per_m_k": {"100 K": 0.42, "150 K": 0.683, "200 K": 0.896, "250 K": 1.06, "300 K": 1.19, "400 K": 1.36, "500 K": 1.47, "600 K": 1.54}, "notes_on_the_results": {"cautions": ["In cells 1, 2, 4 and 5, halving or doubling the Gaussian changes the value at 100 K by 11 to 14%.", "Cell 5: Its response to a field was very uneven, or off by over 10% by the program's estimate, so it was run again without the field."]}}, "minimum_thermal_conductivity": {"method": "Cahill and Pohl's formula, for comparison, with the speeds of sound from Voigt's averages of VASP's r²SCAN+rVV10 elastic constants. For those a learned potential proposed how the ions follow a strain.", "known_error": "For 17 films, the value at 300 K was a median 0.75 of the measured one, and 0.55 to 1.5 for eight in ten. It told them apart no better than one constant does.", "longitudinal_and_transverse_speeds_km_per_s": [9.62, 5.73], "at_300_k_w_per_m_k": 1.5, "at_high_temperature_w_per_m_k": 2.3}, "thermodynamics": {"method": "Our harmonic sums over the same r²SCAN+rVV10 modes of our DFT code, at constant volume.", "known_error": "They weren't checked against measurements. They leave out anharmonicity, expansion, the glass transition and the configurational entropy.", "heat_capacity_j_per_g_k": {"100 K": 0.186, "150 K": 0.349, "200 K": 0.506, "250 K": 0.647, "300 K": 0.769, "400 K": 0.961, "500 K": 1.1, "600 K": 1.19}, "vibrational_entropy_at_300_k_j_per_k_and_mole_of_atoms": 9.4, "zero_point_energy_mev_per_atom": 129.0}, "vibrations": {"method": "Our sums over the same harmonic r²SCAN+rVV10 modes and Allen–Feldman diffusivities of our DFT code, with the cells pooled. A participation ratio is 1 where all atoms share a mode's energy equally.", "known_error": "They weren't checked against measurements. In four cells of various glasses, VASP's wavenumbers agreed within about 5 cm⁻¹ (root mean square). So small a cell describes the lowest band poorly, and overstates a localised mode's participation ratio.", "columns": ["per cent of the modes", "their mean diffusivity in mm²/s", "per cent of the conductivity at 300 K", "their mean participation ratio at Γ"], "by_wavenumber_per_cm": {"0 to 200": [8.0, 1.136, 26.7, 0.36], "200 to 400": [20.4, 0.771, 40.1, 0.43], "400 to 600": [19.7, 0.543, 20.9, 0.41], "600 to 800": [17.7, 0.377, 8.7, 0.34], "800 to 1000": [13.4, 0.247, 2.7, 0.21], "1000 to 1200": [7.1, 0.215, 0.7, 0.14], "1200 to 1400": [5.8, 0.126, 0.2, 0.12], "1400 to 1600": [5.6, 0.106, 0.1, 0.11], "1600 to 1800": [1.0, 0.051, 0.0, 0.08], "1800 to 2000": [0.4, 0.001, 0.0, 0.02], "2000 to 2200": [0.5, 0.0, 0.0, 0.02], "2200 to 2400": [0.3, 0.0, 0.0, 0.02]}}, "notes_on_the_results": {"caution": ["Some or all of this glass's cells have partly unmixed, into domains about as wide as a cell. So the values can depend on the cell's size, and needn't be a uniform glass's."], "remarks": ["1 of the 6 melts ended with crystallites or stacked layers, and is left out."]}, "run_times": ["r²SCAN+rVV10 relaxation, perturbation theory and Allen–Feldman sums in our DFT code, 5 runs (100 atoms): 448 to 555 s each on 16 vCPUs (AMD EPYC).", "r²SCAN+rVV10 relaxation, perturbation theory with a field and Allen–Feldman sums in our DFT code (100 atoms): 596 s on 16 vCPUs (AMD EPYC)."]}